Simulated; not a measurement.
{"formula": "YScPtAu", "space_group": "P4mm", "property": "optical response and colour of a metal", "method": {"name": "r²SCAN", "program": "dft", "known_error": "In our tests on 21 metals, its reflectance near 633 nm missed the measured one by 4 percentage points in the median, but by 19 to 28 in copper, TiN and AuAl₂, and in an earlier test by 38 in VN."}, "notes": ["The spectrum is that of independent particles, without local fields or spin–orbit coupling. The free electrons' damping isn't calculated, but taken as 0.1 eV. The transitions between bands are smeared by 0.1 eV, and their lifetimes, which would smooth peaks and dips, are left out.", "A reflectance is a flat surface's at normal incidence, and the colour is that of its mirror reflection in daylight. They and ε are means over polarisations. The film is free-standing and has that mean ε, and the sunlight is AM1.5G. The sphere is far smaller than the wavelength, and a value for a range is a mean over photon energy. The dip is the lowest clear local minimum from 390 to 750 nm, and its place is only rough.", "r²SCAN puts the filled d bands of Au too high, so any transitions from them begin too low, in a true metal by some tenths of an eV.", "The lowest plasmon is taken as the first energy at which ε₁ rises through zero with an ε₂ under 2, or under 5 if that zero is sharp. The strongest peak of energy loss can lie far higher. Over 8 eV ε₁ often grazes zero, so the plasmon can be many eV wide, and another zero could have counted. Its energy hasn't been tested against measurement."], "structure": {"cell": {"a": 3.414, "c": 6.956}, "sites": [["Y", "1a", 0, 0, 0], ["Sc", "1a", 0, 0, 0.4798], ["Pt", "1b", 0.5, 0.5, 0.2651], ["Au", "1b", 0.5, 0.5, 0.715]], "relaxed_in": "r²SCAN", "starting_structure": "a calculated one from the Alexandria database"}, "values": {"unscreened_plasma_energy_of_free_electrons_eV": 5.98, "least_unscreened_plasma_energy_over_polarisations_eV": 5.56, "polarisation_of_plasmon_and_onset": "across c", "lowest_plasmon_eV": 11.67, "interband_onset_eV": null, "reflectance_percent": {"450 nm": 23, "550 nm": 42, "633 nm": 52, "650 nm": 55}, "permittivity_at_633_nm": {"ε1": -3.8, "ε2": 6.7}, "dip_in_reflectance": {"wavelength_nm": 450, "reflectance_percent": 23}, "interband_ε2": {"0.5 eV": 41, "0.75 eV": 22, "1 eV": 12, "1.25 eV": 8.7, "1.5 eV": 8.4, "2 eV": 6.3, "3 eV": 5.2, "5 eV": 10}, "plasmonic_quality_−ε1/ε2_at_633_nm": 0.57, "colour_CIELAB": {"L*": 71, "a*": 2, "b*": 23, "C*": 23}, "sunlight_absorbed_by_an_opaque_piece_percent": 39, "daylight_through_a_10_nm_film_percent": 53, "width_of_hyperbolic_range_eV": 0.0, "absorption_of_a_small_sphere_in_water_um2_per_um3": {"400 to 700 nm": 29, "700 to 1350 nm": 7.1}, "mean_interband_ε2_from_800_to_2500_nm": 16}, "ground_state": {"method": "r²SCAN", "program": "dft", "energy_above_hull_meV_per_atom": 60, "magnetic_order": "none"}, "notes_on_the_results": {"notes": ["The free electrons' plasma energy is 5.98 eV (6.2 across c and 5.6 along c). The plasmon is given for light polarised across c, where the crystal conducts best. That polarisation's ε₁ first rises through zero at 2.47 eV, but with an ε₂ of 5.0 that is too damped to count as a plasmon. With such a loss a zero counts only if its width is under a fifth of its energy, and this one's width is 1.19 eV. The lowest zero that is sharp, or has little loss, is the plasmon at 11.67 eV.", "Up to 8 eV, the mean ε₂ of the transitions between bands has a local peak of 12 at 4.7 eV. For light polarised across c, the ε₂ of the transitions between bands is already over 1 at 0.3 eV, the lowest energy that is looked at, so no onset is given. A clear window, in which it stays under 1 just above the plasmon, is looked for only where the plasmon lies under 5 eV.", "At 633 nm, depending on the polarisation, it reflects 53% across c and 49% along c, a contrast of 4 points.", "Between 0.5 and 5 eV, a small sphere of it in water absorbs with its most prominent peak at 2.42 eV, where its cross-section for each volume is 37 μm² per μm³ and ε is −0.43 + 5.2i for the polarisation that absorbs most. By 5 eV that cross-section has risen further, to 46. The sphere's plasmon needs ε₁ near −3.5 and a small ε₂.", "From 4.71 eV to 5.00 eV, ε₁ is negative for one polarisation and positive for another, and that is the widest of several such stretches. But to count as hyperbolic it has to be larger in size than ε₂ in both, and no such range is 0.05 eV wide. Within that stretch it comes nearest at 4.84 eV, where ε is −0.89 + 10i across c and 3.8 + 13i along c."]}, "run_times": {"this_property": ["r²SCAN single point with independent-particle optics (4 atoms, 810 k-points, 405-point k-mesh for the optics, 71 bands, k·p interpolation between the k-points): 40 s on 4 vCPUs (AMD EPYC)."]}}